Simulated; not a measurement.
{"material": "amorphous Al₀.₆Si₀.₄N₁.₁₃ on Si", "family": "amorphous insulators on silicon, germanium and other cubic channels", "design": {"channel": "Si", "host": "Al", "guest": "Si", "share": 0.4, "nitrogen": 1}, "what": "one periodic stack of amorphous Al₀.₆Si₀.₄N₁.₁₃ and Si(001), with two interfaces", "formula": "Al46N98Si119", "method": "A stack is periodic, with two abrupt interfaces on Si(001), and has no native oxide, interlayer, hydrogen or fixed charge. The insulator has just enough extra anions to take the electrons of the faces' cut bonds. The insulator was melted and quenched between the faces by the learned potential PET-MAD, with every mass set to 25 u, under restraints that keep the channel whole, its back bonds free of anions, the anions apart and the film unpolarised. Then r²SCAN relaxed it for up to about eight steps at one k-point, with the channel's inner planes held, and lined up the two sides by the potentials at their atoms. The insulator's edges are medians over 6 cells of the glass alone, which PET-MAD quenched and r²SCAN relaxed. They are from PBE0 with 1/ε∞ of exact exchange, in one snapshot of PET-MAD's zero-point and 300 K vibrations. The channel's edges are HSE06's at r²SCAN's lattice, with the valence edge raised as spin–orbit coupling raises r²SCAN's. The code is our DFT code, but for the channel's lattice and spin–orbit shift and the glass's ε∞, which are VASP's.", "check_against_measurements": {"summary": "This method failed its check, against internal photoemission from one group on 12 channels and photoemission from seven groups on silicon. Between channels, a change in the insulator's conduction edge over the channel's valence edge was 0.68 eV off (root mean square), where 0.5 was allowed and predicting no change gives 0.70. A change of insulator was 0.69 eV off for electrons, against 0.64, and 0.87 for holes, against 0.92. Without silica, both were about twice as far off as predicting no change. Against internal photoemission, the conduction edges of insulators other than silica lay 0.5 eV too low on silicon, on average, and 0.5 eV too high on germanium. Barriers for holes were 0.7 eV too high on average, and Al₂O₃'s and HfO₂'s on silicon 0.9 to 2.3 eV too high. Nine of the alloy channels weren't compared, SiGe among them. The channel's gap, which the barrier for electrons subtracts, is unchecked, as are the density, the permittivity and the bonds.", "properties": {}}, "caveats": ["The potential feels no long-range field, and it sets where the ions near the interface end up, and so the interface's dipole. Melting eight pairs again in r²SCAN moved their mean barriers by up to 0.7 eV, and the standard errors leave that out.", "A stack has a gap if r²SCAN gives it over 0.3 eV at its one k-point. The others are averaged in, and the mean is unsound if they are the majority.", "By our own rule, a cell is partly crystallised if its cations' strongest Bragg peak is over half a perfect crystal's. Glassy ones have 0.15 to 0.4 of it, and some lie between.", "The hybrid's gaps of these glasses can miss those of real films by about 2 eV either way. Silica's is 9.9 eV against a measured 8.9 (Afanas'ev and Stesmans, 2000)."], "why_null": "On silicon, melts by this potential put the conduction edges of Al₂O₃, AlN and ZrO₂ 0.9 to 1.7 eV below those from internal photoemission, so such melts' barriers are left null where the cations are mostly Al or mostly Zr.", "against_photoemission": "This very pair wasn't compared. In the check's AlN on Si, the insulator's conduction edge over the channel's valence edge is 1.70 eV below one group's measured value, and the barrier for holes is 0.53 eV below what follows from that group's gap of the insulator. This design may miss by another amount.", "this_stack": {"electron_barrier_ev": null, "hole_barrier_ev": null, "r2scan_gap_at_one_k_point_ev": 0.074}, "mean_of_all_stacks": {"electron_barrier_ev": null, "hole_barrier_ev": null, "percent_with_a_gap": 30.0}, "partly_crystallised": false, "strongest_bragg_peak_of_the_cations": 0.263, "mean_atom_of_the_channel_faces": {"bonds_to_insulator_anions": 1.875, "bonds_to_insulator_cations": 0.5, "bonds_along_the_face": 0.0, "share_with_under_four_bonds": 0.062}, "largest_force_left_ev_angstrom": 0.099, "quench_ps": 13.8, "structure_from_learned_potential": {"lattice_angstrom": [[10.88, 0.0, 0.0], [0.0, 10.88, 0.0], [0.0, 0.0, 32.661]], "sites_fractional": [["Si", 0.0551, 0.044, 0.406], ["Si", 0.2627, 0.2128, 0.433], ["Si", 0.0214, 0.5137, 0.4301], ["Si", 0.2292, 0.7237, 0.4219], ["Si", 0.5201, 0.0142, 0.4194], ["Si", 0.717, 0.2408, 0.4294], ["Si", 0.5143, 0.5419, 0.4164], ["Si", 0.7273, 0.7312, 0.4225], ["Si", 0.1351, 0.3637, 0.388], ["Si", 0.3773, 0.1217, 0.3779], ["Si", 0.1286, 0.8658, 0.3735], ["Si", 0.3706, 0.6347, 0.373], ["Si", 0.6226, 0.3808, 0.3814], ["Si", 0.847, 0.1238, 0.3842], ["Si", 0.6251, 0.8686, 0.3761], ["Si", 0.8742, 0.6167, 0.3821], ["Si", 0.0081, 0.2388, 0.343], ["Si", 0.2537, 0.9983, 0.3338], ["Si", 0.9922, 0.7443, 0.3352], ["Si", 0.2461, 0.4921, 0.3371], ["Si", 0.5009, 0.2526, 0.3365], ["Si", 0.7476, 0.9959, 0.3345], ["Si", 0.4983, 0.7539, 0.3322], ["Si", 0.7526, 0.4961, 0.3366], ["Si", 0.125, 0.125, 0.2915], ["Si", 0.375, 0.375, 0.2915], ["Si", 0.125, 0.625, 0.2915], ["Si", 0.375, 0.875, 0.2915], ["Si", 0.625, 0.125, 0.2915], ["Si", 0.875, 0.375, 0.2915], ["Si", 0.625, 0.625, 0.2915], ["Si", 0.875, 0.875, 0.2915], ["Si", 0.0, 0.0, 0.2498], ["Si", 0.25, 0.25, 0.2498], ["Si", 0.0, 0.5, 0.2498], ["Si", 0.25, 0.75, 0.2498], ["Si", 0.5, 0.0, 0.2498], ["Si", 0.75, 0.25, 0.2498], ["Si", 0.5, 0.5, 0.2498], ["Si", 0.75, 0.75, 0.2498], ["Si", 0.125, 0.375, 0.2082], ["Si", 0.375, 0.125, 0.2082], ["Si", 0.125, 0.875, 0.2082], ["Si", 0.375, 0.625, 0.2082], ["Si", 0.625, 0.375, 0.2082], ["Si", 0.875, 0.125, 0.2082], ["Si", 0.625, 0.875, 0.2082], ["Si", 0.875, 0.625, 0.2082], ["Si", 0.0, 0.25, 0.1666], ["Si", 0.25, 0.0, 0.1666], ["Si", 0.0, 0.75, 0.1666], ["Si", 0.25, 0.5, 0.1666], ["Si", 0.5, 0.25, 0.1666], ["Si", 0.75, 0.0, 0.1666], ["Si", 0.5, 0.75, 0.1666], ["Si", 0.75, 0.5, 0.1666], ["Si", 0.125, 0.125, 0.1249], ["Si", 0.375, 0.375, 0.1249], ["Si", 0.125, 0.625, 0.1249], ["Si", 0.375, 0.875, 0.1249], ["Si", 0.625, 0.125, 0.1249], ["Si", 0.875, 0.375, 0.1249], ["Si", 0.625, 0.625, 0.1249], ["Si", 0.875, 0.875, 0.1249], ["Si", 0.9938, 0.0052, 0.082], ["Si", 0.2559, 0.2485, 0.084], ["Si", 1.0, 0.5025, 0.0835], ["Si", 0.2494, 0.7518, 0.0866], ["Si", 0.4985, 0.0048, 0.0826], ["Si", 0.7592, 0.2406, 0.0834], ["Si", 0.5045, 0.4967, 0.0824], ["Si", 0.7468, 0.7543, 0.0829], ["Si", 0.1316, 0.3733, 0.0452], ["Si", 0.393, 0.1479, 0.0394], ["Si", 0.1335, 0.8851, 0.046], ["Si", 0.3676, 0.6243, 0.0466], ["Si", 0.6463, 0.3755, 0.0438], ["Si", 0.8712, 0.1188, 0.0345], ["Si", 0.6151, 0.8738, 0.0414], ["Si", 0.8832, 0.6408, 0.0428], ["Si", 0.9992, 0.2735, 0.0005], ["Si", 0.2762, 0.9972, 0.0069], ["Si", 0.0394, 0.7398, 0.0026], ["Si", 0.2316, 0.5182, 0.0031], ["Si", 0.5558, 0.245, 0.9954], ["Si", 0.7133, 0.9991, 0.9921], ["Si", 0.4589, 0.7679, 0.0032], ["Si", 0.7899, 0.4879, 0.0034], ["N", 0.8278, 0.6064, 0.8407], ["N", 0.4081, 0.5175, 0.4537], ["Al", 0.0683, 0.3363, 0.6829], ["N", 0.8062, 0.2615, 0.473], ["Al", 0.4662, 0.7443, 0.5761], ["N", 0.0148, 0.803, 0.9559], ["N", 0.0525, 0.1721, 0.8705], ["Al", 0.6, 0.1562, 0.6639], ["Al", 0.7117, 0.0186, 0.721], ["Al", 0.5079, 0.6816, 0.7089], ["N", 0.5559, 0.5955, 0.6008], ["N", 0.274, 0.0013, 0.7607], ["N", 0.9416, 0.6195, 0.7253], ["Si", 0.9764, 0.1826, 0.7356], ["Si", 0.5695, 0.8771, 0.656], ["N", 0.2663, 0.9941, 0.5176], ["Al", 0.9243, 0.801, 0.6206], ["Si", 0.2087, 0.7668, 0.6481], ["N", 0.1369, 0.9167, 0.8469], ["Al", 0.7561, 0.2442, 0.7636], ["N", 0.4672, 0.5042, 0.8997], ["Si", 0.8878, 0.4376, 0.9365], ["Si", 0.904, 0.9235, 0.7513], ["N", 0.4785, 0.1102, 0.6216], ["N", 0.9515, 0.421, 0.8269], ["N", 0.3519, 0.2562, 0.4756], ["Al", 0.3362, 0.87, 0.726], ["Al", 0.0545, 0.954, 0.9415], ["N", 0.7882, 0.2042, 0.8182], ["Al", 0.0668, 0.9924, 0.6739], ["Si", 0.3863, 0.394, 0.7799], ["N", 0.1045, 0.6739, 0.5407], ["N", 0.2029, 0.0161, 0.9191], ["Si", 0.7976, 0.0499, 0.6355], ["Al", 0.2198, 0.7557, 0.8568], ["Si", 0.2704, 0.5553, 0.71], ["N", 0.6178, 0.125, 0.4405], ["Al", 0.1367, 0.9126, 0.7842], ["N", 0.6503, 0.6342, 0.7415], ["N", 0.251, 0.2212, 0.5605], ["Si", 0.9803, 0.4063, 0.5948], ["N", 0.3072, 0.1165, 0.8455], ["N", 0.8608, 0.0778, 0.7401], ["N", 0.4153, 0.5532, 0.684], ["Al", 0.9724, 0.2406, 0.8253], ["N", 0.6413, 0.8028, 0.8241], ["N", 0.6996, 0.0257, 0.8776], ["N", 0.4464, 0.7662, 0.7546], ["Al", 0.6267, 0.7861, 0.7689], ["N", 0.9003, 0.3241, 0.7242], ["N", 0.3123, 0.5308, 0.7639], ["N", 0.6762, 0.4168, 0.8674], ["N", 0.8333, 0.6722, 0.6484], ["Al", 0.7446, 0.2508, 0.5881], ["N", 0.1375, 0.6148, 0.4434], ["N", 0.9795, 0.1028, 0.5312], ["N", 0.1533, 0.0944, 0.4438], ["Al", 0.0894, 0.6661, 0.9294], ["Al", 0.1608, 0.9396, 0.474], ["N", 0.3746, 0.4176, 0.5968], ["Al", 0.0832, 0.7322, 0.7336], ["N", 0.6752, 0.9944, 0.666], ["Si", 0.2472, 0.379, 0.5632], ["Al", 0.222, 0.1718, 0.9436], ["N", 0.5086, 0.69, 0.9594], ["N", 0.7196, 0.9066, 0.9484], ["N", 0.4827, 0.2809, 0.677], ["N", 0.626, 0.1668, 0.7315], ["Si", 0.7537, 0.7342, 0.857], ["N", 0.1242, 0.4627, 0.5881], ["N", 0.5997, 0.33, 0.5926], ["N", 0.2541, 0.7347, 0.9136], ["N", 0.1907, 0.7527, 0.7775], ["N", 0.767, 0.2078, 0.6471], ["Si", 0.7889, 0.4523, 0.8314], ["Si", 0.4105, 0.3882, 0.9347], ["Si", 0.3817, 0.869, 0.4922], ["Al", 0.5376, 0.4363, 0.6889], ["Si", 0.5278, 0.4493, 0.8526], ["N", 0.6143, 0.6378, 0.445], ["N", 0.7732, 0.9873, 0.4988], ["Al", 0.5785, 0.064, 0.9187], ["Al", 0.5886, 0.8127, 0.9292], ["N", 0.321, 0.4839, 0.9623], ["Si", 0.6626, 0.1377, 0.8401], ["Al", 0.8545, 0.9897, 0.5482], ["N", 0.7531, 0.5148, 0.9527], ["Al", 0.3665, 0.6203, 0.9305], ["N", 0.6376, 0.6976, 0.8911], ["Al", 0.5058, 0.618, 0.4902], ["Al", 0.9882, 0.5784, 0.6676], ["N", 0.917, 0.4023, 0.9886], ["N", 0.009, 0.8598, 0.485], ["N", 0.8468, 0.2937, 0.9163], ["Al", 0.8082, 0.3557, 0.6712], ["Al", 0.6136, 0.0398, 0.4908], ["Al", 0.6147, 0.5709, 0.9283], ["N", 0.7531, 0.4283, 0.7797], ["Si", 0.6223, 0.5092, 0.7702], ["Si", 0.3962, 0.2286, 0.8671], ["N", 0.6152, 0.733, 0.6689], ["Si", 0.5301, 0.4515, 0.5709], ["N", 0.3651, 0.7134, 0.8345], ["N", 0.5222, 0.0897, 0.5363], ["Al", 0.5671, 0.9366, 0.85], ["N", 0.4486, 0.7536, 0.5218], ["N", 0.9099, 0.0351, 0.4284], ["N", 0.0636, 0.1911, 0.7788], ["Al", 0.7821, 0.7019, 0.7075], ["Al", 0.3669, 0.1401, 0.5194], ["N", 0.4451, 0.9163, 0.6851], ["Al", 0.3261, 0.8894, 0.9271], ["N", 0.2944, 0.6844, 0.6087], ["N", 0.926, 0.9667, 0.6427], ["N", 0.5237, 0.3989, 0.7485], ["Al", 0.3712, 0.9801, 0.6383], ["N", 0.2567, 0.4571, 0.5188], ["Si", 0.4922, 0.2496, 0.7287], ["Al", 0.8884, 0.3672, 0.5046], ["Al", 0.3863, 0.0849, 0.796], ["Al", 0.6732, 0.3082, 0.9109], ["Si", 0.9742, 0.5594, 0.8584], ["Al", 0.9084, 0.4734, 0.7568], ["N", 0.9905, 0.5271, 0.9102], ["Si", 0.9931, 0.8322, 0.8437], ["N", 0.953, 0.4103, 0.6461], ["N", 0.4814, 0.9251, 0.903], ["N", 0.5568, 0.2014, 0.8812], ["N", 0.9883, 0.4756, 0.4814], ["Si", 0.1481, 0.6273, 0.5878], ["Al", 0.4533, 0.276, 0.6166], ["Si", 0.6819, 0.6127, 0.6404], ["N", 0.4895, 0.9477, 0.4662], ["N", 0.6884, 0.4785, 0.6699], ["N", 0.5112, 0.4677, 0.521], ["Al", 0.8863, 0.1134, 0.4823], ["N", 0.9207, 0.0413, 0.9271], ["N", 0.9107, 0.8354, 0.5661], ["N", 0.0705, 0.6965, 0.6308], ["N", 0.3564, 0.2402, 0.7588], ["N", 0.2103, 0.9256, 0.6481], ["N", 0.5473, 0.0598, 0.8123], ["N", 0.7312, 0.0625, 0.5859], ["N", 0.6179, 0.1147, 0.9734], ["N", 0.2716, 0.8193, 0.46], ["N", 0.1261, 0.619, 0.9865], ["Si", 0.9657, 0.1881, 0.9151], ["N", 0.067, 0.2227, 0.9564], ["Al", 0.3951, 0.5596, 0.6271], ["N", 0.1496, 0.475, 0.6932], ["N", 0.5511, 0.5512, 0.8142], ["Si", 0.3824, 0.411, 0.4897], ["Al", 0.1427, 0.1053, 0.54], ["Si", 0.8103, 0.9523, 0.9062], ["N", 0.4176, 0.3527, 0.8317], ["Al", 0.5249, 0.6895, 0.8441], ["N", 0.3647, 0.885, 0.9843], ["N", 0.0355, 0.8959, 0.7222], ["N", 0.8643, 0.8342, 0.8758], ["N", 0.0625, 0.6899, 0.856], ["Al", 0.8543, 0.8864, 0.4594], ["Si", 0.5624, 0.0361, 0.5817], ["N", 0.7579, 0.8588, 0.7388], ["N", 0.9621, 0.8813, 0.7964], ["Si", 0.0056, 0.7876, 0.5295], ["Si", 0.3306, 0.6851, 0.7844], ["Al", 0.2036, 0.1552, 0.7471], ["N", 0.094, 0.1656, 0.6977], ["N", 0.3332, 0.2655, 0.9146], ["N", 0.5487, 0.3442, 0.9548], ["Si", 0.1708, 0.0618, 0.8665], ["N", 0.8755, 0.3505, 0.5635], ["N", 0.2317, 0.7158, 0.6991], ["Al", 0.1345, 0.5575, 0.4974], ["N", 0.5154, 0.8875, 0.6045]]}, "structure_after_r2scan": {"lattice_angstrom": [[10.88, 0.0, 0.0], [0.0, 10.88, 0.0], [0.0, 0.0, 32.661]], "sites_fractional": [["Si", 0.045, 0.0425, 0.4037], ["Si", 0.2553, 0.2154, 0.4289], ["Si", 0.0139, 0.5179, 0.4255], ["Si", 0.2217, 0.7298, 0.4177], ["Si", 0.5148, 0.0178, 0.416], ["Si", 0.7108, 0.2448, 0.4254], ["Si", 0.5061, 0.5463, 0.4124], ["Si", 0.7202, 0.7354, 0.421], ["Si", 0.1304, 0.367, 0.3845], ["Si", 0.3724, 0.1246, 0.3747], ["Si", 0.1223, 0.8699, 0.3705], ["Si", 0.3635, 0.6402, 0.3701], ["Si", 0.6168, 0.3856, 0.3791], ["Si", 0.8408, 0.1281, 0.3809], ["Si", 0.6222, 0.8723, 0.3739], ["Si", 0.8666, 0.6217, 0.3797], ["Si", 0.0035, 0.2411, 0.3406], ["Si", 0.2523, 0.9981, 0.3322], ["Si", 0.9896, 0.7436, 0.3338], ["Si", 0.2451, 0.4927, 0.3356], ["Si", 0.5001, 0.2531, 0.3352], ["Si", 0.747, 0.9968, 0.3331], ["Si", 0.4983, 0.754, 0.3313], ["Si", 0.7499, 0.4975, 0.3352], ["Si", 0.125, 0.125, 0.2915], ["Si", 0.375, 0.375, 0.2915], ["Si", 0.125, 0.625, 0.2915], ["Si", 0.375, 0.875, 0.2915], ["Si", 0.625, 0.125, 0.2915], ["Si", 0.875, 0.375, 0.2915], ["Si", 0.625, 0.625, 0.2915], ["Si", 0.875, 0.875, 0.2915], ["Si", 0.0, 0.0, 0.2498], ["Si", 0.25, 0.25, 0.2498], ["Si", 0.0, 0.5, 0.2498], ["Si", 0.25, 0.75, 0.2498], ["Si", 0.5, 0.0, 0.2498], ["Si", 0.75, 0.25, 0.2498], ["Si", 0.5, 0.5, 0.2498], ["Si", 0.75, 0.75, 0.2498], ["Si", 0.125, 0.375, 0.2082], ["Si", 0.375, 0.125, 0.2082], ["Si", 0.125, 0.875, 0.2082], ["Si", 0.375, 0.625, 0.2082], ["Si", 0.625, 0.375, 0.2082], ["Si", 0.875, 0.125, 0.2082], ["Si", 0.625, 0.875, 0.2082], ["Si", 0.875, 0.625, 0.2082], ["Si", 0.0, 0.25, 0.1666], ["Si", 0.25, 0.0, 0.1666], ["Si", 0.0, 0.75, 0.1666], ["Si", 0.25, 0.5, 0.1666], ["Si", 0.5, 0.25, 0.1666], ["Si", 0.75, 0.0, 0.1666], ["Si", 0.5, 0.75, 0.1666], ["Si", 0.75, 0.5, 0.1666], ["Si", 0.125, 0.125, 0.1249], ["Si", 0.375, 0.375, 0.1249], ["Si", 0.125, 0.625, 0.1249], ["Si", 0.375, 0.875, 0.1249], ["Si", 0.625, 0.125, 0.1249], ["Si", 0.875, 0.375, 0.1249], ["Si", 0.625, 0.625, 0.1249], ["Si", 0.875, 0.875, 0.1249], ["Si", 0.9933, 0.0051, 0.0812], ["Si", 0.2557, 0.248, 0.0829], ["Si", 0.9989, 0.5009, 0.0825], ["Si", 0.2479, 0.7531, 0.0856], ["Si", 0.5016, 0.0037, 0.0823], ["Si", 0.7566, 0.2424, 0.0819], ["Si", 0.5034, 0.4977, 0.0814], ["Si", 0.7454, 0.7536, 0.0816], ["Si", 0.1266, 0.3678, 0.0427], ["Si", 0.3942, 0.1421, 0.0394], ["Si", 0.1332, 0.8875, 0.0441], ["Si", 0.3638, 0.6234, 0.0445], ["Si", 0.6423, 0.3747, 0.0404], ["Si", 0.8674, 0.117, 0.0322], ["Si", 0.611, 0.871, 0.0381], ["Si", 0.8792, 0.6374, 0.0407], ["Si", 0.9932, 0.2693, 0.9965], ["Si", 0.2718, 0.0046, 0.0035], ["Si", 0.0336, 0.7423, 0.002], ["Si", 0.2249, 0.5161, 0.002], ["Si", 0.5489, 0.2436, 0.992], ["Si", 0.7055, 0.9981, 0.9877], ["Si", 0.4486, 0.7696, 0.0002], ["Si", 0.7871, 0.4852, 0.9995], ["N", 0.8128, 0.6019, 0.8358], ["N", 0.3975, 0.5206, 0.4486], ["Al", 0.0491, 0.3378, 0.6794], ["N", 0.7993, 0.2668, 0.4686], ["Al", 0.4517, 0.7483, 0.5721], ["N", 0.0062, 0.8024, 0.954], ["N", 0.0407, 0.169, 0.8646], ["Al", 0.5828, 0.1588, 0.6614], ["Al", 0.6928, 0.0185, 0.7181], ["Al", 0.4939, 0.6804, 0.705], ["N", 0.541, 0.5996, 0.5956], ["N", 0.2578, 0.007, 0.7561], ["N", 0.9302, 0.6171, 0.7213], ["Si", 0.9597, 0.1835, 0.7303], ["Si", 0.5465, 0.8809, 0.6526], ["N", 0.2556, 0.9987, 0.5133], ["Al", 0.9056, 0.8028, 0.6159], ["Si", 0.1909, 0.7698, 0.6419], ["N", 0.1244, 0.9122, 0.8424], ["Al", 0.7391, 0.2463, 0.7595], ["N", 0.4524, 0.5014, 0.8959], ["Si", 0.8804, 0.4367, 0.9315], ["Si", 0.8918, 0.9237, 0.744], ["N", 0.4603, 0.1155, 0.6168], ["N", 0.938, 0.4212, 0.8195], ["N", 0.3447, 0.2598, 0.4708], ["Al", 0.3151, 0.8675, 0.724], ["Al", 0.0425, 0.9557, 0.9402], ["N", 0.7733, 0.2026, 0.8126], ["Al", 0.0475, 0.9948, 0.6662], ["Si", 0.3715, 0.3978, 0.7769], ["N", 0.0935, 0.6777, 0.5353], ["N", 0.1902, 0.0104, 0.9139], ["Si", 0.7774, 0.0542, 0.6314], ["Al", 0.2045, 0.7496, 0.8551], ["Si", 0.2529, 0.558, 0.7045], ["N", 0.6121, 0.1281, 0.4357], ["Al", 0.1339, 0.9157, 0.7839], ["N", 0.6373, 0.6333, 0.7366], ["N", 0.2364, 0.2261, 0.5548], ["Si", 0.9642, 0.4091, 0.5906], ["N", 0.2942, 0.1137, 0.8412], ["N", 0.8457, 0.0774, 0.7331], ["N", 0.3987, 0.5545, 0.6791], ["Al", 0.9594, 0.24, 0.821], ["N", 0.6247, 0.796, 0.82], ["N", 0.688, 0.0195, 0.8709], ["N", 0.4352, 0.7664, 0.7495], ["Al", 0.6116, 0.7848, 0.7651], ["N", 0.8865, 0.3267, 0.7186], ["N", 0.2945, 0.5334, 0.7584], ["N", 0.6608, 0.4113, 0.8621], ["N", 0.8143, 0.6767, 0.6447], ["Al", 0.7279, 0.2547, 0.5842], ["N", 0.1299, 0.6187, 0.4377], ["N", 0.9688, 0.1028, 0.5282], ["N", 0.1464, 0.0975, 0.4386], ["Al", 0.0809, 0.6613, 0.9311], ["Al", 0.1515, 0.9431, 0.4706], ["N", 0.3602, 0.422, 0.5914], ["Al", 0.0674, 0.7395, 0.7279], ["N", 0.6561, 0.9967, 0.6622], ["Si", 0.233, 0.3836, 0.5582], ["Al", 0.2154, 0.1574, 0.9443], ["N", 0.4948, 0.6881, 0.9556], ["N", 0.7049, 0.9071, 0.9421], ["N", 0.465, 0.2843, 0.6727], ["N", 0.6103, 0.1711, 0.7255], ["Si", 0.7378, 0.7283, 0.8532], ["N", 0.1071, 0.4658, 0.5816], ["N", 0.5827, 0.3326, 0.5864], ["N", 0.239, 0.7274, 0.91], ["N", 0.1898, 0.767, 0.7658], ["N", 0.7484, 0.2125, 0.6422], ["Si", 0.7741, 0.4473, 0.8276], ["Si", 0.3969, 0.3832, 0.9319], ["Si", 0.3723, 0.8745, 0.4885], ["Al", 0.5206, 0.4387, 0.6854], ["Si", 0.5126, 0.4458, 0.8493], ["N", 0.6033, 0.6433, 0.4409], ["N", 0.7626, 0.9934, 0.4955], ["Al", 0.5709, 0.0571, 0.9147], ["Al", 0.5748, 0.8086, 0.9251], ["N", 0.3066, 0.4791, 0.959], ["Si", 0.6491, 0.1342, 0.8357], ["Al", 0.841, 0.993, 0.5461], ["N", 0.7458, 0.5133, 0.9481], ["Al", 0.3534, 0.6157, 0.9289], ["N", 0.6232, 0.6904, 0.8872], ["Al", 0.4939, 0.6225, 0.4862], ["Al", 0.9804, 0.5777, 0.6642], ["N", 0.9116, 0.398, 0.9825], ["N", 0.9999, 0.8625, 0.4803], ["N", 0.8393, 0.2951, 0.9086], ["Al", 0.791, 0.3599, 0.6672], ["Al", 0.6031, 0.0454, 0.4874], ["Al", 0.6005, 0.566, 0.9269], ["N", 0.7374, 0.4271, 0.7749], ["Si", 0.6078, 0.5103, 0.7668], ["Si", 0.3834, 0.2235, 0.8647], ["N", 0.5889, 0.7358, 0.6633], ["Si", 0.515, 0.4564, 0.5664], ["N", 0.3475, 0.7154, 0.8293], ["N", 0.5083, 0.0931, 0.5317], ["Al", 0.5522, 0.9331, 0.8452], ["N", 0.4375, 0.7574, 0.5173], ["N", 0.8999, 0.0402, 0.4249], ["N", 0.0466, 0.1966, 0.7728], ["Al", 0.7747, 0.7006, 0.7054], ["Al", 0.3543, 0.1463, 0.5157], ["N", 0.4201, 0.9216, 0.6807], ["Al", 0.3137, 0.8863, 0.9236], ["N", 0.279, 0.6871, 0.6025], ["N", 0.9091, 0.975, 0.6325], ["N", 0.5075, 0.4025, 0.7439], ["Al", 0.3507, 0.9858, 0.6339], ["N", 0.2449, 0.4596, 0.5133], ["Si", 0.4749, 0.2537, 0.725], ["Al", 0.8775, 0.3748, 0.5005], ["Al", 0.3729, 0.0861, 0.7922], ["Al", 0.6624, 0.306, 0.9074], ["Si", 0.9625, 0.5605, 0.8527], ["Al", 0.8981, 0.4713, 0.7556], ["N", 0.9827, 0.5311, 0.9043], ["Si", 0.9803, 0.8286, 0.8364], ["N", 0.9355, 0.414, 0.6413], ["N", 0.4688, 0.9197, 0.8972], ["N", 0.5452, 0.1962, 0.8762], ["N", 0.979, 0.4803, 0.4762], ["Si", 0.1331, 0.6293, 0.5827], ["Al", 0.4394, 0.2814, 0.613], ["Si", 0.6632, 0.618, 0.637], ["N", 0.4811, 0.9514, 0.4619], ["N", 0.6689, 0.48, 0.6641], ["N", 0.4982, 0.4726, 0.5162], ["Al", 0.8755, 0.1189, 0.4801], ["N", 0.9103, 0.0372, 0.9198], ["N", 0.8926, 0.833, 0.5602], ["N", 0.0526, 0.6974, 0.6244], ["N", 0.3395, 0.245, 0.7539], ["N", 0.1896, 0.9282, 0.6383], ["N", 0.5362, 0.0555, 0.8055], ["N", 0.7125, 0.066, 0.5815], ["N", 0.6134, 0.1159, 0.9676], ["N", 0.2634, 0.8254, 0.4556], ["N", 0.119, 0.6186, 0.9854], ["Si", 0.9564, 0.1857, 0.9101], ["N", 0.0564, 0.2138, 0.9514], ["Al", 0.38, 0.5638, 0.6226], ["N", 0.1344, 0.4773, 0.6853], ["N", 0.5299, 0.5485, 0.8097], ["Si", 0.3721, 0.4155, 0.4851], ["Al", 0.1311, 0.1048, 0.5378], ["Si", 0.7991, 0.9484, 0.9004], ["N", 0.4039, 0.3483, 0.8275], ["Al", 0.5062, 0.6858, 0.8419], ["N", 0.3564, 0.8859, 0.9792], ["N", 0.006, 0.8883, 0.7092], ["N", 0.8517, 0.8303, 0.8684], ["N", 0.0512, 0.6854, 0.8419], ["Al", 0.8438, 0.8931, 0.4573], ["Si", 0.545, 0.0407, 0.578], ["N", 0.7424, 0.8584, 0.7343], ["N", 0.9595, 0.8835, 0.788], ["Si", 0.993, 0.79, 0.525], ["Si", 0.3186, 0.6875, 0.7794], ["Al", 0.1872, 0.1591, 0.7431], ["N", 0.0769, 0.1666, 0.6918], ["N", 0.3213, 0.2582, 0.9119], ["N", 0.5389, 0.3436, 0.9502], ["Si", 0.1588, 0.0588, 0.8636], ["N", 0.8595, 0.3547, 0.5586], ["N", 0.2143, 0.7155, 0.6913], ["Al", 0.1245, 0.5623, 0.4925], ["N", 0.4974, 0.8928, 0.5999]]}, "definitions": "The barrier for holes is the channel's valence edge less the insulator's, and that for electrons is the insulator's conduction edge less the channel's. By our own rule, the glass's valence edge passes over one filled level for every 20 anions, which in oxides usually puts it 0.2 to 0.7 eV under the highest, and with nitrogen can put it further. Its conduction edge passes over up to as many empty levels that are spread over fewer than ten atoms.", "run_times": ["r²SCAN and HSE06 on the channel's crystal in our DFT code (8 atoms): 26 s on 16 vCPUs (Intel Xeon).", "melt, quench and vibrations of the glass with PET-MAD, 6 runs (143 atoms): 4,135 to 4,321 s each on 4 vCPUs (AMD EPYC).", "r²SCAN relaxation of the glass in our DFT code, 6 runs (143 atoms): 68 to 460 s each on 16 vCPUs (AMD EPYC).", "levels of the glass in our DFT code, once with HSE06 and twice with dielectric-dependent PBE0, 6 runs (143 atoms): 167 to 442 s each on 16 vCPUs (AMD EPYC, Intel Xeon).", "melt and quench of the insulator on the channel with PET-MAD, 10 runs (263 atoms): 543 to 1,493 s each on 16 vCPUs (AMD EPYC, Intel Xeon).", "r²SCAN relaxation of the stack in our DFT code, 10 runs (263 atoms): 95 to 494 s each on 16 vCPUs (AMD EPYC, Intel Xeon)."]}